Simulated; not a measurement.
{"formula": "ZnMn2O8", "space_group": "P-3", "property": "band gap", "method": {"name": "HSE06, without phonons or spin–orbit coupling, but for the values that name the coupling", "program": "dft", "known_error": "In our tests on eight compounds of Cr, Fe, Co or Ni without moments, HSE06's gap was always wider than the measured one, by 0.5 to 2.3 eV, about as much as it lay above plain r²SCAN's."}, "notes": ["HSE06's band edges were sought on its k-mesh, at points where the ground state's bands lie at or near their edges, and where its own levels pointed to a narrower gap. So a place that symmetry doesn't fix is usually taken from those bands, and is only rough.", "Coordinates of k are in the reciprocal axes of the conventional cell."], "values": {"band_gap_eV": 2.81, "gap_type": "indirect", "valence_top_at": "M", "conduction_bottom_at": "near k = (0.33, 0.33, 0.1)", "least_direct_gap_eV": 2.89, "least_direct_gap_at": "near k = (0.23, 0.38, 0.06)", "band_gap_with_spin_orbit_eV": 2.8}, "structure": {"cell": {"a": 4.976, "c": 6.825}, "sites": [["Zn", "1a", 0, 0, 0], ["Mn", "2d", "1/3", "2/3", 0.2538], ["O", "2d", "1/3", "2/3", 0.4828], ["O", "6g", 0.0425, 0.3495, 0.1747]], "relaxed_in": "r²SCAN+rVV10", "starting_structure": "a guess, made by putting other elements into another crystal's structure, and relaxing or resizing it with learned potentials"}, "ground_state": {"method": "r²SCAN+rVV10", "program": "dft", "energy_above_hull_meV_per_atom": 240, "band_gap_eV": 1.8, "magnetic_order": "none"}, "notes_on_the_results": {"notes": ["The gap with spin–orbit coupling is HSE06's, less the 0.01 eV that the coupling takes from the gap in r²SCAN on this structure."]}, "run_times": {"this_property": ["HSE06 single point with band energies (11 atoms, 81 k-points, bands at 6 k-points): 24 s on 16 vCPUs (AMD EPYC).", "r²SCAN single point, 2 runs (11 atoms): 7 s (81 k-points) and 17 s (288 k-points) on 4 vCPUs (AMD EPYC).", "r²SCAN single point with band energies, 3 runs (11 atoms, 81 k-points): from 8 s (bands at 15 k-points) to 15 s (bands at 89 k-points) on 4 vCPUs (AMD EPYC), summing to 32 s.", "r²SCAN+SOC single point with band energies (11 atoms, 81 k-points, with a search for the band edges over many further k-points): 8 s on 16 vCPUs (AMD EPYC).", "Together these used 12 vCPU-minutes.", "Of these, the runs added for a study of the band edges with spin–orbit coupling (methods run: r²SCAN, r²SCAN+SOC) used 5.9 vCPU-minutes.", "A calculation may also rest on runs that weren't added for it."]}}